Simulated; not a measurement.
{"formula": "Mn3Fe", "space_group": "Amm2", "property": "Bader charges", "method": {"name": "r²SCAN, with Bader's analysis of the density", "program": "our DFT code", "known_error": "In our tests on over 100 crystals, our DFT code's and VASP's mean charges of an element differed by 0.01 e in the median, and by about 0.3 e at most, in perchlorates, where our DFT code's match a calculation with all the electrons."}, "notes": ["Sites are numbered by element in the order of the structure's list, and are given only where an element's atoms differ by 0.05 e or more.", "A Bader charge is not an oxidation state: in a salt it's usually smaller, and in an alloy it also counts how the atoms share the space.", "Our own script averages the atoms' charges, and gives any maximum of the density on a bond between two like atoms of a non-metal or metalloid to those atoms.", "Electrons between the atoms, as in an electride, count as an atom's unless the density has a maximum there.", "The remaining notes are on the crystal's structure and ground state.", "r²SCAN puts the magnetic metals Cr, Fe and Co too low in energy beside many of their compounds, so one that has been made can seem unstable, most of all where that element is among its competing phases.", "r²SCAN can give a metal moments that are too large, or that the real one lacks, and can choose the wrong order.", "r²SCAN's large moments on Mn made several metals' volumes over 5% too large in our tests."], "values": {"mean_charges_e": {"Mn": 0.07, "Fe": -0.2}, "charges_of_unlike_sites_e": {"Mn1": 0.01, "Mn2": 0.1}, "mean_basin_volumes_Å3": {"Mn": 13.4, "Fe": 13.1}}, "structure": {"cell": {"a": 8.544, "b": 2.651, "c": 4.699}, "sites": [["Mn", "2a", 0, 0, 0], ["Mn", "4c", 0.2605, 0, 0.3673], ["Fe", "2b", 0.5, 0, 0.0431]], "relaxed_in": "r²SCAN", "starting_structure": "a calculated one from the Alexandria database"}, "ground_state": {"method": "r²SCAN", "program": "our DFT code", "energy_above_hull_meV_per_atom": 150, "magnetic_order": "antiferromagnetic"}, "notes_on_the_results": {"notes": ["The remaining notes are on the crystal's structure and ground state.", "The crystal's relaxation began in space group P-6m2 with 4 atoms in the primitive cell, and didn't keep that symmetry.", "Another structure of this formula, one built by analogy with a form of FeNi₃, in space group P4/mmm, lies 101 meV per atom below the crystal."]}, "run_times": {"this_property": ["Our DFT code, r²SCAN single point with Bader charges (8 atoms, 832 k-points, spin-polarised): 21 s on 16 vCPUs (AMD EPYC)."]}}